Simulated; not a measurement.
{"formula": "BaIn2O4", "space_group": "P2_1/m", "property": "point defect", "of": {"defect": "K on Ba's site"}, "method": {"name": "DD-RSH-CAM supercell at one k-point, with the atoms held where r²SCAN left them after a search in PBEsol, and corrected for its size", "program": "VASP 6.6.1, with our DFT code for the band gap and the permittivities, and pydefect 0.10.1 for the correction", "known_error": "Four deep acceptors' levels were 0.4 to 1.2 eV deeper than measured."}, "notes": ["Charges from +1 to −1 were calculated, in a supercell of 70 atoms whose images lie 10.2 Å apart. There, at one mean-value k-point, away from Γ, VASP relaxed ten defect structures with PBEsol, and then, with r²SCAN, the best at each charge that the defect held. A relaxation stops, often at its first step in the second functional, once it is predicted to gain under 4 meV more in the first or 8 meV in the second, and that gain is counted. One that runs out of steps may have up to 50 meV left. The size correction (after Kumagai and Oba) uses a static permittivity of 10.5 to 13.6 by axis.", "VASP then ran DD-RSH-CAM on four of the defect's structures and on the perfect cell, with the atoms held. Those are the states that were stable in r²SCAN or might become so, and the hybrid hasn't tested any other charge. The valence-band top is the perfect cell's highest level, moved by r²SCAN's step from its k-point to the true top, and the gap of 5.0 eV is DD-RSH-CAM's by our DFT code. DD-RSH-CAM's share of exact exchange falls from 100% at short range to 26% at long range, which is the inverse of the crystal's electronic permittivity, and is half way between at 0.4 Å.", "This K has no valence electron left to give once the defect's charge is −1, so at +1 the further holes are on the host's atoms. Only the nearest neighbours are listed, so longer bonds may be left out.", "The remaining notes are on the crystal's structure and ground state.", "The gap in r²SCAN is typically 20 to 30% too narrow, by our tests."], "caution": "Some of these results are doubtful; see the notes after them.", "structure": {"cell": {"a": 6.379, "b": 4.352, "c": 8.09, "beta": 101.19}, "sites": [["Ba", "2e", 0.2315, 0.25, 0.4267], ["In", "2e", 0.3457, 0.25, 0.8684], ["In", "2e", 0.8442, 0.25, 0.8883], ["O", "2e", 0.0396, 0.25, 0.6946], ["O", "2e", 0.1454, 0.25, 0.0702], ["O", "2e", 0.5593, 0.25, 0.6895], ["O", "2e", 0.6376, 0.25, 0.0693]], "relaxed_in": "r²SCAN", "starting_structure": "a calculated one from the Open Quantum Materials Database"}, "values": {"host_band_gap_eV": 5.02, "stable_charges": [1, 0, -1], "further_charges_may_be_stable": true, "transition_levels": [{"charges": "+1/0", "above_valence_band_eV": 0.82, "below_conduction_band_eV": 4.21}, {"charges": "0/-1", "above_valence_band_eV": 1.68, "below_conduction_band_eV": 3.34}]}, "ground_state": {"method": "r²SCAN", "program": "our DFT code", "energy_above_hull_meV_per_atom": 0, "magnetic_order": "none"}, "notes_on_the_results": {"notes": ["As the Fermi level rises through the gap, the defect's charge goes from +1 to 0, then −1. (+1/0) lies 0.82 eV above the valence-band top and 4.21 eV below the conduction-band bottom. (0/−1) lies 1.68 eV above the valence-band top and 3.34 eV below the conduction-band bottom.", "Counting from the valence-band top, the study from r²SCAN's energies, in HSE06's gap of 3.7 eV, has (0/−1) at 0.78 eV. That puts (0/−1) 2.92 eV below HSE06's conduction-band bottom. That study's energy at a charge of 0 isn't plain r²SCAN's, whose self-interaction tends to spread a carrier. The trapped hole's energy is taken from its orbital, as calculated in the same structure without that carrier.", "At a charge of −1, it has 7 O at 2.73 to 2.94 Å and 2 In at 3.26 Å, where Ba had 7 O at 2.68 to 2.83 Å and 2 In at 3.31 Å. At a charge of 0, with one unpaired electron and 89% of the atoms' spin on one O, it has 7 O at 2.69 to 3.08 Å and 1 In at 3.23 Å, where Ba had 7 O at 2.68 to 2.83 Å and 1 In at 3.31 Å. At a charge of +1, it has 6 O at 2.37 to 2.84 Å, where Ba had 7 O at 2.68 to 2.83 Å (of which 1 O is now 3.03 Å away), and lies 0.3 Å off the site, and one O atom has moved 2.2 Å off its site, and two O have formed a bond of 1.48 Å.", "At a charge of +1, DD-RSH-CAM leaves a force of 1.2 eV/Å, net of any in the perfect cell, on an atom, so that state might gain up to some tenths of an eV by relaxing. With self-interaction taken out, the study in r²SCAN traps a hole 0.78 eV from the valence-band top, at a charge of 0. Methods can differ by half an eV or more on such a carrier, even on one structure.", "No starting structure put a second hole into the first one's distortion, so a state with two may lie lower than any here, which would deepen its level or add one.", "In the study in r²SCAN, the last hole at a charge of +1 is bound hardly more deeply, if at all, than one that traps itself in the perfect crystal, which gains 0.34 eV with its self-interaction avoided. So it may belong or pass to the host, and that charge may not be stable. In our tests on nine oxides of Zn, Cd or main-group metals, DD-RSH-CAM's gap was always wider than the measured one, by 0.7 eV on average. So this gap may be too wide, and levels may lie nearer one edge or both than is given."]}, "run_times": {"this_property": ["Our DFT code, r²SCAN DFPT permittivity and Born charges with their ground state (14 atoms, 72 k-points, further k-points of its own for the field's response): 19 s on 16 vCPUs (AMD EPYC).", "Our DFT code, RPA@r²SCAN dielectric matrix at one q-point with its ground state (14 atoms, 2 k-points, 919 empty bands, 150 eV screening cutoff): 17 s on 16 vCPUs (AMD EPYC).", "Our DFT code, DD-RSH-CAM single point (14 atoms, 50 k-points): 54 s on 16 vCPUs (AMD EPYC).", "Our DFT code, DD-RSH-CAM's screened stand-in single point with band energies, 2 runs (14 atoms, 50 k-points, bands at 1 k-point): 56 to 89 s each on 16 vCPUs (AMD EPYC).", "Our DFT code, r²SCAN single point (14 atoms, 48 k-points): 9 s on 4 vCPUs (AMD EPYC).", "Our DFT code, HSE06 single point with band energies (14 atoms, 50 k-points, bands at 1 k-point): 73 s on 16 vCPUs (AMD EPYC).", "Our DFT code, r²SCAN single point with band energies (14 atoms, 80 k-points, bands at 4 k-points): 11 s on 4 vCPUs (AMD EPYC).", "Our DFT code, r²SCAN DFPT Γ-point phonons, permittivity and Born charges with their ground state (14 atoms, 72 k-points, further k-points of its own for the field's response): 38 s on 16 vCPUs (AMD EPYC).", "pydefect, finite-size charge corrections, 20 runs: 2 to 4 s each on 4 vCPUs (AMD EPYC), summing to 59 s.", "Its runs, timed or not, include those on the perfect crystal, and the semilocal search for the defect's structures."]}}